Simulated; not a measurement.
{"formula": "Ag2NiVS4", "space_group": "P-42m", "property": "a calculation that gave no result", "of": {"calculation": "a fit to the energies of spin orders", "settings": {"transition": "Néel"}}, "method": {"name": "a fit to the energies of spin orders, for the crystal as relaxed in r²SCAN", "program": "The DFT code for the ground state"}, "notes": ["The remaining notes are on the crystal's structure and ground state.", "r²SCAN's large moments can open a gap in a chalcogenide or pnictide of Fe, Co or Ni that is really a metal, as FeSe is, though a real gap may also be over twice as wide.", "r²SCAN can choose the wrong magnetic order, or give one to a crystal that really has none."], "caution": "The crystal's structure or ground state is in some doubt; see the notes after the results.", "structure": {"cell": {"a": 5.912, "c": 5.423}, "sites": [["Ag", "2e", 0.5, 0, 0], ["Ni", "1b", 0.5, 0.5, 0.5], ["V", "1d", 0.5, 0.5, 0], ["S", "4n", 0.2902, 0.2902, 0.2521]], "relaxed_in": "r²SCAN", "starting_structure": "a calculated one from the Open Quantum Materials Database"}, "ground_state": {"method": "r²SCAN", "program": "dft", "energy_above_hull_meV_per_atom": 26, "magnetic_order": "antiferromagnetic"}, "notes_on_the_results": {"notes": ["Like atoms have unlike moments in this crystal, so its orders don't differ by their spins' directions alone.", "The remaining notes are on the crystal's structure and ground state.", "In its magnetic order, a distortion shifts atoms by up to 0.05 Å, which is averaged out in the structure that is given."]}}